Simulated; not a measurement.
{"step": "CH3OH* → CH3* + OH*", "face": "D0₂₃-ZrAl₃(110)", "about": "Part of a network of reactions for the thermal atomic layer deposition of ZrAl3 on itself. The slab was cut from the crystal at rev-vdW-DF2's lattice (a = 4.007, c = 17.296 Å), and is 8.6 Å thick, with its lowest 57% of atoms held and Al outermost. In rev-vdW-DF2 it had the lowest surface energy of 26 endings of 5 low-index faces that aren't polar, each in its smallest cell, at chemical potentials midway between those of the film's equilibria with its two neighbouring solids. In rev-vdW-DF2's tests of this slab with Cl, CO and an adatom, a finer k-mesh than the energies' moved an energy of adsorption by up to 0.03 eV (1.9%), a wider cell (where the site was the same) by 0.01 eV (0.7%), and more held layers by 0.05 eV (3.6%), where the percentages are of those energies' mean size. The film is taken to be this form of the crystal, though it may grow in another, or be amorphous.", "method": "Plane-wave PAW DFT in our DFT code. rev-vdW-DF2 made the structures and vibrations, from starts that learned potentials proposed, and r²SCAN+rVV10, optB88-vdW and RPBE are single points on those structures. optB88-vdW is close kin to rev-vdW-DF2, so their agreement shows little, and RPBE has no dispersion, so it binds large fragments too weakly. A star marks what is adsorbed. Each fragment is alone in its cell on a clean face, where a film that grows is crowded and rough. Energies are electronic, with no zero-point energy unless they say so. The slab is Al66Zr18, with its lowest 48 atoms held, in a cell of 1.47 nm² by 25 Å, with a dipole correction. Its k-mesh is 2×2 shifted for structures and 3×3 shifted for energies, which are extrapolated from a Gaussian smearing of 0.2 eV. Each energy had a search for lower electronic states. rev-vdW-DF2's also tested for a magnet, and the other methods have spin only where it found one. Wavenumbers are with the slab held still, so by the reduced mass the stretch of a bond to one of its atoms is too low, by up to about half where that atom is much the lighter. Reactants and products are each at their lowest found, and apart, from runs that aren't among those timed here. Free molecules and solids were relaxed in rev-vdW-DF2 too, in cells and meshes of their own, and each method has one cutoff for them and the slab. Atoms count as bonded within 1.22 times the sum of their covalent radii plus 0.1 Å, and hollows of different stacking aren't told apart.", "search": "The learned potential PET-MAD began 18 scans and 40 guesses with the bonds half made, and refined the lowest, which it also tried at 24 other places. Another learned potential climbed from 32 copies of the lowest tops. DFT tried 2 of the lowest paths, and a lower one may exist. Moves between sites and conformers are taken to be faster than the step. One calculator jumped between all these structures, which is the likely cause of any warning on its trajectory's energy.", "known_errors": ["Against 15 barriers of small molecules on Ru, Rh, Ir and NiAl, derived from measurements (three are those of functionals that match molecular beams, one of them RPBE), the mean absolute error was 0.41 eV (46% of the mean size) in rev-vdW-DF2, 0.50 (55%) in r²SCAN+rVV10, 0.35 (39%) in optB88-vdW and 0.16 (18%) in RPBE. On average rev-vdW-DF2 put the 7 from the gas 0.56 eV (77%) too low, the 5 splittings on the surface 0.29 eV (31%) too low and the 3 recombinations 0.28 eV (22%) too high. In rev-vdW-DF2, 29 differences between them of over 0.2 eV (0.87 on average) were 58% off, and 86% had the right sign. So rev-vdW-DF2 missed our pass mark (0.2 eV and 25%, with differences under 50% off and 85% right in sign). RPBE met it. Trends between faces are barely tested. No measured case had a halogen, a precursor or a large ligand, or was on Mo or a silicide.", "A random 162 steps were searched again on PET-MAD alone, about three times as hard and from another seed. In rev-vdW-DF2 its top was over 0.1 eV lower (about 14% of a typical barrier) in 24, and that much higher in 11. Only 10 of the lower ones were converged saddles that lead to the products, and those were at most 0.5 eV lower.", "As a test of the program alone, VASP made r²SCAN+rVV10 single points on the same structures for 1099 steps of smaller fragments without spin. Its barriers differed from our DFT code's by a mean 0.004 eV (0.6% of their mean size), and by at most 0.03."], "outcome": "The top is a saddle that was converged on DFT's forces, with a negative curvature along its mode. DFT relaxations from its two sides gave the structures before and after it. Those could stop at 0.05 eV/Å, so either may be a shelf and no true minimum.", "reaction_energy_eV": {"rev-vdW-DF2": -1.79, "r²SCAN+rVV10": -1.89, "optB88-vdW": -1.86, "RPBE": -1.74, "range": "0.15 eV, 8% of their mean size (0.10 eV without RPBE)", "signs": "agree"}, "in_rev-vdW-DF2": {"apart": {"CH3OH*": "O to 1 Al", "CH3*": "C to 1 Al", "OH*": "O to 2 Al"}, "along_the_path": {"before": {"eV_against_the_top_on_the_structures_mesh": -1.24, "parting_C1–O5_Å": 1.46, "bonded": "O to 1 Al"}, "top": {"eV_against_the_top_on_the_structures_mesh": 0.0, "parting_C1–O5_Å": 2.15, "bonded": "O to 1 Al"}, "after": {"eV_against_the_top_on_the_structures_mesh": -2.2, "parting_C1–O5_Å": 4.26, "bonded": "C to 1 Al; O to 1 Al"}}, "at_the_top": {"bonds_to_the_slab_Å": {"O5–Al(s)": [1.83]}, "own_bonds_Å": {"C1–H2": 1.09, "C1–H3": 1.08, "C1–H4": 1.08, "O5–H6": 0.97}, "bader_charge_e": -0.62, "bader_charges_e": {"C1": -0.06, "H2": 0.06, "H3": 0.06, "H4": 0.05, "H6": 0.54}, "work_function_eV": {"clean": 4.21, "with_it": 4.06}, "moment_of_the_cell_μB": 0.18, "largest_move_of_a_slab_atom_Å": 0.27, "structure_Å": "C1 0.00 0.00 2.20; H2 0.05 0.15 3.28; H3 -0.83 -0.56 1.79; H4 0.66 0.57 1.55; O5 1.11 -1.80 1.79; H6 1.97 -1.72 2.24; Al(s) 1.18 -1.91 -0.04"}}, "notes": ["No barrier was sought between the gas and its adsorbed state."], "run_times": ["a search for a fragment's poses with the learned potential PET-MAD (90 atoms): 232 s on 16 vCPUs (AMD EPYC).", "a search for a step's saddles with the learned potential PET-MAD (90 atoms): 1,806 s on 16 vCPUs (Intel Xeon).", "rev-vdW-DF2 search for a saddle and its ends in our DFT code, with the learned potential PET-MAD choosing the steps, 2 runs (90 atoms): 1,228 to 3,663 s each on 16 vCPUs (AMD EPYC).", "rev-vdW-DF2 relaxation of a slab in our DFT code (84 atoms): 34 s on 16 vCPUs (Intel Xeon).", "rev-vdW-DF2 single point on a slab in our DFT code, with a search for lower electronic states, 3 runs (84 to 90 atoms): 63 to 425 s each on 16 vCPUs (AMD EPYC, Intel Xeon).", "r²SCAN+rVV10 single point on a slab in our DFT code, with a search for lower electronic states, 2 runs (84 to 90 atoms): 99 to 377 s each on 16 vCPUs (AMD EPYC).", "optB88-vdW single point on a slab in our DFT code, with a search for lower electronic states, 2 runs (84 to 90 atoms): 56 to 250 s each on 16 vCPUs (AMD EPYC).", "RPBE single point on a slab in our DFT code, with a search for lower electronic states, 2 runs (84 to 90 atoms): 31 to 234 s each on 16 vCPUs (AMD EPYC).", "searches for saddles and their ends with a learned potential, and not DFT (90 atoms): 43 s on one shared H100.", "rev-vdW-DF2 force constants of an adsorbate by finite differences in our DFT code (90 atoms): 1,096 s on 16 vCPUs (Intel Xeon)."]}